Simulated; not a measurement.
{"property": "capture of carriers at a defect's level", "host": "α-Al₂O₃", "formula": "Al2O3", "space_group": "R-3c", "defect": "C on a site of Al next to a vacancy of O", "symbol": "C_Al–v_O", "level": "(+2/+1)", "series": ["Capture at the levels of C_Al–v_O in α-Al₂O₃", "Capture at the (+2/+1) level of C_Al in α-Al₂O₃, alone and with a neighbouring defect", "Capture at the (+2/+1) level of v_O in α-Al₂O₃, alone and with a neighbouring defect"], "method": "Every value is calculated by DFT, and not measured, in our plane-wave PAW DFT code. Each is under its method's name: the screened hybrid HSE06; DD-r²SCAN, which is r²SCAN with a share of 1/ε∞ = 0.322 of unscreened exact exchange; the middle-range hybrid HISS; or plain r²SCAN, whose gap is too narrow. The cell has 190 sites, on r²SCAN's lattice, with one mean-value k-point and smooth cutoffs centred on 510 eV (HSE06 and HISS) and 540 eV (DD-r²SCAN and r²SCAN). Each charge's start came from a search of many sites, shapes and spins in r²SCAN and HSE06, on an earlier build. HSE06 relaxed those starts. To find two states that a downhill path joins, one charge's structure is then given the other charge and relaxed. Each method relaxed both states at those spins, and followed each along the line through the minima, with closed shells kept unpolarised. Lower electronic states were searched for at both minima's structures, and not at the other points. The points take a looser SCF tolerance than the default, which moved a test's energy by under 0.2 meV. Where the carrier leaves its orbital on the defect, the difference of the two curves is extended as a straight line. Levels have Kumagai and Oba's correction (Phys. Rev. B 89, 195205), and count from that method's own band edges. The ions beyond the cell are added, as a second vibration that a point charge displaces, to the relaxation energies, Huang–Rhys factors, light, barriers and cross-sections. Cross-sections follow Alkauskas, Yan and Van de Walle (Phys. Rev. B 90, 075202), on each method's anharmonic curves. All take HSE06's electron–phonon coupling with the bands within 26 meV of the edge, uncorrected for the cell's charge, and a point charge's Sommerfeld factor at HSE06's harmonic mean mass. That analysis is by our own code. There is no spin–orbit coupling, dispersion term, vibrational entropy or narrowing of the gap by vibrations.", "lab_check": {"result": "This kind missed most of the marks that were set before it was compared with measurements. Only its levels passed. The figures are HSE06's, mostly for Si, Ge and GaN, and no gate oxide or silicon nitride was checked.", "levels": "Passed in HSE06 and DD-r²SCAN, and missed in the other two. 55 of 57 were found, and missed by 0.13 eV on average (10% of the gap), and by up to 0.67. DD-r²SCAN's missed by 0.13, HISS's by 0.18 and r²SCAN's by 0.28. Differences within a host missed by 0.14 eV, which is 90% of their mean size, though those over 0.2 eV had the right sign in 93% of pairs. The only three in oxides (Ga₂O₃ and ZnO) were all about 0.4 eV too shallow (34 to 71% of their depth). HSE06's gaps of GaN and AlN are 8% too narrow, and the other hybrids' 5 to 16% too wide. Oxides' gaps may be further off.", "relaxation_energies": "Missed. 20 were too large by 0.17 eV on average (53% of the measured mean), as an offset and not a factor, and the other hybrids' were larger still. In GaN about 0.07 eV of that comes from how the measured ones are defined. Changes within a host were good to 28%, and those over 0.1 eV had the right sign in 96% of pairs. Ten phonon energies were 37% too low, largely as they leave out the ions beyond the cell.", "light": "Missed. All 16 energies were too low, by 0.45 eV on average (17%; DD-r²SCAN's missed by 12% and HISS's by 11%) and by up to 1.3 in ZnO, though changes over 0.2 eV within a host all had the right sign. Ten widths in GaN were within 11% on average, but their order was unreliable.", "cross_sections": "Missed badly. 30 of 44 got a value. The 16 that release under three times their relaxation energy were off by a median factor of 10, and by up to 10⁵. The other 14 were off by a median factor of about 6,000, and by up to 10¹⁰ or more, nearly all too low, as were all 7 at attractive centres.", "barriers": "Missed. The cross-sections' own had a value for only 11, which missed by 0.02 eV on average, or as much as their size. Of the 16 classical barriers on the curves, 8 were under 0.1 eV, and the rest were 0.12 to 2.3 eV. So a high barrier or a small cross-section here doesn't show that the real capture is slow."}, "known_error": "A random sample, of 69 levels of 25 defects, was repeated in HSE06 in a cell about twice as large, at one k-point. In gaps over 2 eV the levels moved by 0.3% of the gap on average, the relaxation energies by 1.5% of their mean and the barriers by 5% of theirs. In narrower gaps those were 1.3%, 7% and 27%, the last mostly in a few cases. Cross-sections typically moved under twofold, but at worst by over 10⁵ (in Ge). By the later, fuller set of those repeats, about one in nine distances between the minima, and one in seven Huang–Rhys factors, moved by 10% or more. Searching 26 crossings in all coordinates changed their barriers by about 20% of their mean, and lowered 5 by over 0.1 eV. In a small cell, VASP's HSE06 repeated 172 sums of the two relaxation energies to 0.3% of their mean in the wider gaps, and to 0.5% in the narrower. In one more it ended in another electronic state, and was 55% higher. A barrier that rests on an extended curve is rough. Searching 61 defects again, with three times the random moves, found a lower state at 7 of their 183 stable charges (4%).", "definitions": "Q is the mass-weighted distance along the straight line from the higher charge's minimum (x = 0) to the lower's (x = 1). A charge's relaxation energy is its energy at the other's structure above its own minimum. Its phonon energy is from the cell's curvature along Q about that minimum, and its Huang–Rhys factor counts the phonons in its relaxation. A barrier on the curves is the least classical energy at which the two states meet, with the carrier at its band's edge. Tunnelling or a crossing off the line can make a real activation energy far lower, and a repulsive centre's field adds to it. Marcus's is (released − λ)²/4λ, for the mean relaxation energy λ, where the two are within twofold. A capture is inverted if it releases more than the final charge's relaxation energy. Light's energies are vertical ones, between the level and that band's edge. They're given where they lie in the gap and both charges keep the carrier on the defect, and don't show that it glows. A width is at half height, for a Gaussian. It takes one vibration along the line for all those in the cell, and so is narrower than they would give wherever soft and stiff ones both take part. A cross-section is for direct capture by many phonons alone, into one final structure, and is the coefficient over √(3kT/m), with the density-of-states mass. It leaves out capture through excited or hydrogen-like states, other vibrations, Auger capture and light, so a real one can be far larger. The carrier is taken to be in its band, though many oxides trap holes by themselves. A host's atom between the sites, with an empty site beside it, has sometimes just swung aside by about 1 Å, with its bonds whole. A small v is a vacancy.", "notes_with_values_in_HSE06_unless_they_name_another_method": ["Some of these results are doubtful; see the notes after them."], "band_gap_eV": {"HSE06": 8.11, "DD-r²SCAN": 10.15, "HISS": 9.45, "r²SCAN": 7.15}, "level_above_valence_band_eV": {"HSE06": 2.72, "DD-r²SCAN": 3.83, "HISS": 3.42, "r²SCAN": 1.79}, "distance_between_the_minima_u½Å": {"HSE06": 4.76, "DD-r²SCAN": 4.75, "HISS": 4.77, "r²SCAN": 4.64}, "longest_move_of_an_atom_Å": {"HSE06": 1.05, "DD-r²SCAN": 1.04, "HISS": 1.05, "r²SCAN": 1.03}, "part_of_each_relaxation_energy_from_ions_beyond_the_cell_eV": 0.39, "states": [{"charge": 2, "net_spin_μB": 1, "structure_in_HSE06": "One C lies 0.72 Å from a 6-fold site of Al, with 3 O at 1.35 to 1.42 Å. A 4-fold site of O is empty, 2.47 Å from the C.", "relaxation_energy_eV": {"HSE06": 2.47, "DD-r²SCAN": 2.65, "HISS": 2.74, "r²SCAN": 2.04}, "phonon_energy_meV": {"HSE06": 104, "DD-r²SCAN": 106, "HISS": 110, "r²SCAN": 95}, "Huang_Rhys_factor": {"HSE06": 24.0, "DD-r²SCAN": 25.0, "HISS": 25.0, "r²SCAN": 21.0}}, {"charge": 1, "net_spin_μB": 0, "structure_in_HSE06": "One C lies 0.89 Å from a 6-fold site of Al, with 2 O at 1.32 to 1.33 Å. A 4-fold site of O is empty, 1.63 Å from the C.", "relaxation_energy_eV": {"HSE06": 3.24, "DD-r²SCAN": 3.53, "HISS": 3.5, "r²SCAN": 3.22}, "phonon_energy_meV": {"HSE06": 57, "DD-r²SCAN": 59, "HISS": 59, "r²SCAN": 57}, "Huang_Rhys_factor": {"HSE06": 53.0, "DD-r²SCAN": 57.0, "HISS": 56.0, "r²SCAN": 53.0}}], "electron_capture": {"reaction": "C_Al–v_O(+2) + e⁻ → C_Al–v_O(+1)", "centre": "attractive", "energy_released_eV": {"HSE06": 5.4, "DD-r²SCAN": 6.32, "HISS": 6.02, "r²SCAN": 5.36}, "barrier_on_the_curves_eV": {"DD-r²SCAN": "over 2.5", "HISS": "over 2.5"}, "Marcus's_barrier_eV": {"HSE06": 0.57, "DD-r²SCAN": 0.84, "HISS": 0.67, "r²SCAN": 0.71}, "emitted_light_eV": {"HSE06": 2.16, "DD-r²SCAN": 2.79, "HISS": 2.52, "r²SCAN": 2.14}, "its_width_at_0_K_eV": {"HSE06": 0.57, "DD-r²SCAN": 0.59, "HISS": 0.59, "r²SCAN": 0.58}, "absorbed_light_that_frees_the_carrier_eV": {"HSE06": 7.86, "DD-r²SCAN": 8.97, "HISS": 8.76}, "doubts_on_the_cross_section": "With the coupling at C_Al–v_O(+2) instead, HSE06 gives 1.2e-22 cm². An attractive centre often captures much faster through its hydrogen-like states.", "direct_multiphonon_cross_section_at_300_K_cm²": {"HSE06": 2e-20, "DD-r²SCAN": 3.7e-24, "HISS": 2.5e-22, "r²SCAN": 2.1e-20}, "its_range_among_the_hybrids_in_decades": 3.7, "in_HSE06": {"coupling_eV_per_u½Å": 0.14, "coupling_taken_at": "C_Al–v_O(+1)", "Sommerfeld_factor_at_300_K": 20.0, "coefficient_at_300_K_cm³_per_s": 3.8e-13, "cross_section_cm²": {"150 K": 3e-20, "450 K": 2.9e-20}, "its_activation_energy_near_300_K_eV": 0.0}}, "hole_capture": {"reaction": "C_Al–v_O(+1) + h⁺ → C_Al–v_O(+2)", "centre": "repulsive", "energy_released_eV": {"HSE06": 2.72, "DD-r²SCAN": 3.83, "HISS": 3.42, "r²SCAN": 1.79}, "barrier_on_the_curves_eV": {"HSE06": 0.02, "r²SCAN": 0.02}, "Marcus's_barrier_eV": {"HSE06": 0.0, "DD-r²SCAN": 0.04, "HISS": 0.01, "r²SCAN": 0.07}, "emitted_light_eV": {"HSE06": 0.25, "DD-r²SCAN": 1.18, "HISS": 0.69}, "its_width_at_0_K_eV": {"DD-r²SCAN": 0.67}, "absorbed_light_that_frees_the_carrier_eV": {"HSE06": 5.95, "DD-r²SCAN": 7.36, "HISS": 6.93, "r²SCAN": 5.01}, "direct_multiphonon_cross_section_at_300_K_cm²": {"HSE06": 8.9e-19, "DD-r²SCAN": 2e-21, "HISS": 1.1e-19, "r²SCAN": 1.1e-18}, "its_range_among_the_hybrids_in_decades": 2.6, "in_HSE06": {"coupling_eV_per_u½Å": 0.0043, "coupling_taken_at": "C_Al–v_O(+2)", "Sommerfeld_factor_at_300_K": 0.0013, "coefficient_at_300_K_cm³_per_s": 7.1e-12, "cross_section_cm²": {"150 K": 1.2e-19, "450 K": 2.2e-18}, "its_activation_energy_near_300_K_eV": 0.06}}, "agreement_between_methods": {"the_level_lies": {"in the gap's lower half": "HSE06, DD-r²SCAN, HISS and r²SCAN"}, "the_lower_barrier_on_the_curves_is": {"the hole's": "HSE06, DD-r²SCAN, HISS and r²SCAN"}, "the_electron's_capture_is": {"inverted": "HSE06, DD-r²SCAN, HISS and r²SCAN"}, "the_hole's_capture_is": {"inverted": "HSE06, DD-r²SCAN and HISS", "not inverted": "r²SCAN"}, "range_of_λ_among_the_hybrids_as_percent_of_its_mean": 9}, "atoms_in_HSE06": {"orbital_that_takes_the_carrier": "By Löwdin's projections at x = 0.44 and one k-point, which can make like atoms differ, it has 55% on C1 (mostly p), 8% on O2 (mostly p) and 7% on O1 (mostly p), and 1% on the half of the atoms that is furthest from the defect.", "bonds_and_near_distances_that_change_most_Å_from_+2_to_+1": ["O3–C1 1.424 → 2.811", "Al2–C1 4.109 → 3.137", "Al1–C1 3.914 → 2.976", "Al3–C1 3.518 → 3.113", "O3–Al5 2.122 → 1.862", "O3–Al6 2.031 → 1.774", "Al4–O2 2.001 → 2.252", "Al4–O8 1.877 → 2.027", "Al4–O3 1.903 → 1.756"], "shortest_distances_between_a_vacancy's_neighbours_Å": ["Al–Al 2.92 → 2.88 (2.65 in the perfect crystal)", "Al–Al 3.08 → 3.01 (2.79 in the perfect crystal)", "Al–C 3.52 → 3.11 (2.79 in the perfect crystal)", "Al–C 3.91 → 2.98 (3.22 in the perfect crystal)", "Al–C 4.11 → 3.14 (3.50 in the perfect crystal)", "Al–Al 3.93 → 3.81 (3.50 in the perfect crystal)"], "columns": "atom | place at x = 0, in Å from the defect's middle | move to x = 1, in Å | moments at x = 0 and 1, in μB | Bader charges likewise", "nearest_atoms": ["C1 | -0.66 0.98 -0.36 | 0.40 -0.61 0.76 | 0.57 0.00 | 1.66 1.18", "O1 | -1.76 0.54 0.26 | 0.19 -0.11 0.16 | 0.10 0.00 | -1.45 -1.45", "O2 | 0.25 1.81 0.30 | 0.08 -0.24 0.14 | 0.09 0.00 | -1.45 -1.46", "O3 | -0.97 1.64 -1.59 | -0.07 0.11 -0.34 | 0.06 0.00 | -1.45 -1.70", "Al1 | -0.40 -2.53 1.34 | 0.04 0.08 -0.03 | 0.00 0.00 | 2.57 2.56", "Al2 | 2.24 -0.99 1.78 | -0.02 0.02 -0.01 | 0.00 0.00 | 2.57 2.57", "Al3 | 2.19 -0.93 -1.14 | -0.04 0.03 0.04 | 0.01 0.00 | 2.58 2.58", "O4 | 2.72 0.23 0.33 | 0.04 0.01 0.03 | 0.00 0.00 | -1.72 -1.74", "O5 | 2.73 -2.17 0.37 | 0.00 0.01 0.00 | 0.00 0.00 | -1.72 -1.73", "Al4 | -0.26 3.28 -0.95 | -0.09 -0.18 -0.10 | 0.01 0.00 | 2.59 2.59", "O6 | -1.03 -0.95 -1.92 | -0.01 0.01 0.01 | 0.03 0.00 | -1.69 -1.70", "O7 | 1.29 0.35 -1.93 | -0.01 0.03 0.01 | 0.03 0.00 | -1.70 -1.70", "Al5 | -0.20 0.29 -3.04 | -0.07 0.10 0.08 | 0.01 0.00 | 2.59 2.60", "Al6 | -2.69 1.76 -2.67 | 0.04 0.02 -0.02 | 0.01 0.00 | 2.59 2.59", "O8 | 0.47 4.39 0.38 | -0.02 -0.08 -0.01 | 0.01 0.00 | -1.73 -1.72"]}, "curves_in_HSE06": {"columns": "x | Q in u½Å | the cell's energy in eV above its own minimum, of C_Al–v_O(+2) | of C_Al–v_O(+1). Brackets mark a point that the curve leaves out, as one charge's electrons are changing their state there or before it, and a dash one that wasn't obtained.", "points": ["-0.24 | -1.13 | 2.676 | 6.518", "-0.19 | -0.91 | 1.454 | 5.110", "-0.14 | -0.66 | 0.618 | 4.050", "-0.11 | -0.52 | 0.360 | 3.674", "0.00 | 0.00 | 0.000 | 2.843", "0.11 | 0.53 | 0.174 | 2.522", "0.22 | 1.06 | 0.489 | 2.300", "0.33 | 1.59 | 0.785 | 2.024", "0.44 | 2.11 | 1.011 | 1.668", "0.56 | 2.64 | 1.167 | 1.246", "0.67 | 3.17 | 1.289 | 0.800", "0.78 | 3.70 | 1.438 | 0.396", "0.89 | 4.23 | 1.681 | 0.108", "1.00 | 4.76 | 2.071 | 0.000", "1.13 | 5.37 | 2.720 | 0.162", "1.25 | 5.93 | (3.463) | 0.608", "1.37 | 6.52 | (4.334) | 1.398", "1.51 | 7.16 | – | 2.586"]}, "host_crystal": {"primitive_cell_Å": ["-4.7596 0.0000 0.0000", "2.3798 -4.1219 0.0000", "-2.3798 1.3740 4.3321"], "supercell_matrix": [[-2, -3, -1], [0, 2, -1], [3, 0, -1]], "nearest_image_Å": 12.7, "means_over_directions_in_r²SCAN": {"optical_permittivity": 3.1, "static_permittivity": 10.1, "mean_longitudinal_optical_phonon_meV": 108}, "masses_of_one_band_and_valley_in_HSE06": {"electron": {"density_of_states": 0.38, "harmonic_mean": 0.38}, "hole": {"density_of_states": 2.1, "harmonic_mean": 0.9}}}, "notes_on_the_results": {"notes_with_values_in_HSE06_unless_they_name_another_method": ["C_Al–v_O(+2) is never the lowest charge (a negative U), by at least 0.43 eV: +3 and +1 are equal at 3.14 eV from the valence band's edge.", "At the other charge's structure C_Al–v_O(+1) has a lower electronic state than the one whose values are given: by 0.19 eV in HSE06 (net spin 0 μB), 0.35 eV in DD-r²SCAN (net spin 0 μB), 0.26 eV in HISS (net spin 0 μB) and 0.18 eV in r²SCAN (net spin 0 μB).", "When the lowest C_Al–v_O(+1) was given a hole, it relaxed to a state 0.78 eV above the lowest C_Al–v_O(+2).", "In HSE06, DD-r²SCAN, HISS and r²SCAN an atom moves by over 0.6 Å, so one straight vibration describes the change only roughly.", "In DD-r²SCAN and HISS the bound on the electron's barrier holds only on this straight line. Two parabolas with the mean relaxation energy would cross at under half that height, so a bent path may be far lower."]}, "run_times": ["HSE06 relaxation and search for lower electronic states in our DFT code, 4 runs (189 atoms): 19 to 24 s each on one H100.", "HSE06 in our DFT code: both charges' relaxations, the points of both curves, and the searches for lower electronic states (189 atoms): 176 s on one H100.", "HSE06 relaxation of the perfect supercell, and band edges in the primitive cell, in our DFT code (190 atoms): 22 s on one H200.", "HSE06 electron–phonon couplings with the band edges in our DFT code (189 atoms): 105 s on one H100.", "DD-r²SCAN in our DFT code: both charges' relaxations, the points of both curves, and the searches for lower electronic states (189 atoms): 293 s on one H100.", "DD-r²SCAN relaxation of the perfect supercell, and band edges in the primitive cell, in our DFT code (190 atoms): 14 s on one H200.", "HISS in our DFT code: both charges' relaxations, the points of both curves, and the searches for lower electronic states (189 atoms): 275 s on one H100.", "HISS relaxation of the perfect supercell, and band edges in the primitive cell, in our DFT code (190 atoms): 28 s on one H200.", "r²SCAN in our DFT code: both charges' relaxations, the points of both curves, and the searches for lower electronic states (189 atoms): 773 s on 32 vCPUs (Intel Xeon 6975P-C).", "r²SCAN relaxation of the perfect supercell, and band edges in the primitive cell, in our DFT code (190 atoms): 12 s on 32 vCPUs (AMD EPYC)."]}